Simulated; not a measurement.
{"formula": "FeRh2S4", "space_group": "Fd-3m", "property": "magnetic ground state among collinear orders", "method": {"name": "r²SCAN", "program": "dft", "known_error": "On insulators without a U in our tests, it told rightly whether a magnet has a net moment or is an antiferromagnet in 124 of 135, missed measured ordered moments by 0.4 μB on average, and gave an order to 9 of 22 that really have none. Its competing phases and elements may have used any of our builds. Put on one zero, their energies agreed within 0.13 meV per atom in nine of ten, but about one magnetic run in fifty ended in another state."}, "notes": ["The moments are spins alone, and a site's is that within a sphere whose radius is about 0.4 of its atom's shortest bond.", "r²SCAN's large moments can open a gap in a chalcogenide or pnictide of Fe, Co or Ni that is really a metal, as FeSe is, though a real gap may also be over twice as wide."], "caution": "Some of these results are doubtful; see the notes after them.", "values": {"magnetic_order": "antiferromagnetic", "kind_of_order_is_decided_in_this_method": false, "net_moment_μB_per_formula_unit": 0.0, "site_moments_μB": {"Fe": [3.11, -3.11]}, "list_of_orders": [{"order": "the ground state's order (spins opposed in all of the Fe–Fe pairs at 4.28 Å and none at 6.99 Å)", "energy_meV_per_magnetic_atom": -86}, {"order": "spins opposed in 1/4 of the Fe–Fe pairs at 4.28 Å and half at 6.99 Å", "energy_meV_per_magnetic_atom": -52}, {"order": "spins opposed in half of the Fe–Fe pairs at 4.28 Å and all at 6.99 Å", "energy_meV_per_magnetic_atom": -49}, {"order": "spins opposed in half of the Fe–Fe pairs at 4.28 Å and half at 6.99 Å", "energy_meV_per_magnetic_atom": -49}, {"order": "parallel spins", "energy_meV_per_magnetic_atom": 0}]}, "structure": {"origin_choice": 2, "cell": {"a": 9.891}, "sites": [["Fe", "8a", 0.125, 0.125, 0.125], ["Rh", "16d", 0.5, 0.5, 0.5], ["S", "32e", 0.2602, 0.2602, 0.2602]], "relaxed_in": "r²SCAN", "starting_structure": "a calculated one from the Materials Project"}, "ground_state": {"method": "r²SCAN", "program": "dft", "energy_above_hull_meV_per_atom": 0}, "notes_on_the_results": {"notes": ["By their coarse meshes of k-points, the list's energies can be several meV off.", "Learned potentials relaxed some other structures of this formula and put them higher, and DFT didn't calculate them, so one may still be lower.", "The magnetic order is undecided, since the states that were compared may fill their orbitals differently. The values are for the one that ends lowest. Spins are opposed in all of the Fe–Fe pairs at 4.28 Å. The spins form alternating (100) layers, 2.5 Å apart.", "This is the lowest state found from 19 collinear starts. The list's distances and energies, per Fe, are from rougher runs with fewer k-points, on one structure close to the final one. With the two compared states relaxed and with the full k-points, this state lies 75 meV per Fe below parallel spins.", "This state came from a strain that splits a partly filled degenerate level.", "A distortion to a lower symmetry strains the crystal by up to 0.4% and shifts atoms by up to 0.01 Å, which is averaged out in the structure that is given."]}}